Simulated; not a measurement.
{"formula": "NaHg5", "space_group": "Cmmm", "property": "plasma frequency and Fermi velocity", "method": {"name": "r²SCAN", "program": "The DFT code and BoltzTraP2 26.3.1", "known_error": "In our tests on 28 metals, its plasma frequencies missed the measured ones by 13% in the median and were mostly too high, most of all in the magnets Fe and FeSn, at 1.7 and 2.6 times the measured."}, "notes": ["BoltzTraP2 interpolated the bands from 2769 irreducible k-points. The sums over the Fermi surface are at 300 K, without spin–orbit coupling. The plasma frequency is Drude's, unscreened. All electrons are taken to have one mean free path λ, which isn't calculated. Correlations that make electrons heavier are left out."], "values": {"plasma_frequency_eV": 6.01, "rms_fermi_velocity_1e5_m_per_s": 10.3, "resistivity_times_mean_free_path_1e-16_ohm_m2": 14.6, "lowest_plasma_frequency_eV": 5.83, "highest_plasma_frequency_eV": 6.17, "resistivity_times_mean_free_path_along_best_axis_1e-16_ohm_m2": 14.3, "resistivity_times_mean_free_path_along_worst_axis_1e-16_ohm_m2": 14.8}, "structure": {"cell": {"a": 5.313, "b": 8.918, "c": 6.347}, "sites": [["Na", "2a", 0, 0, 0], ["Hg", "2d", 0, 0, 0.5], ["Hg", "8n", 0, 0.3314, 0.2483]], "relaxed_in": "r²SCAN", "starting_structure": "a calculated one from the Alexandria database"}, "ground_state": {"method": "r²SCAN", "program": "dft", "energy_above_hull_meV_per_atom": 0, "magnetic_order": "none"}, "notes_on_the_results": {"notes": ["The plasma frequency is 6.17 eV along b, 6.01 along c and 5.83 along a, with a root mean square of 6.01. On their own k-mesh, these sums have 0.32 states per eV and atom at the Fermi level.", "The resistivity times λ is 14.3 × 10⁻¹⁶ Ω m² along b, 14.8 along c and 14.8 along a, with a harmonic mean of 14.6.", "The remaining notes are on the crystal's structure and ground state.", "The crystal's relaxation began in space group C2/m with 6 atoms in the primitive cell, and ended within 0.03 Å of the higher symmetry of space group Cmmm."]}, "run_times": {"this_property": ["r²SCAN single point with band energies (6 atoms, 288 k-points, bands at 140 k-points): 21 s on 4 vCPUs (Intel Xeon).", "r²SCAN single point with band energies, 8 runs (6 atoms, 288 k-points): from 8 s (bands at 390 k-points) to 23 s (bands at 1,037 k-points) on 16 vCPUs, summing to 2.1 min.", "BoltzTraP2, band interpolation and Boltzmann transport, 4 runs (6 atoms, 5 bands): from 13 s (390 irreducible k-points) to 43 s (2,769 irreducible k-points) on 4 vCPUs (Intel Xeon), summing to 95 s.", "Together these used 41 vCPU-minutes."]}}